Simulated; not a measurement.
{"formula": "MnIr4CuGa2", "space_group": "P4/mmm", "property": "Bader charges", "method": {"name": "r²SCAN, with Bader's analysis of the density", "program": "our DFT code", "known_error": "In our tests on over 100 crystals, our DFT code's and VASP's mean charges of an element differed by 0.01 e in the median, and by about 0.3 e at most, in perchlorates, where our DFT code's match a calculation with all the electrons."}, "notes": ["A Bader charge is not an oxidation state: in a salt it's usually smaller, and in an alloy it also counts how the atoms share the space.", "Our own script averages the atoms' charges, and gives any maximum of the density on a bond between two like atoms of a non-metal or metalloid to those atoms.", "Electrons between the atoms, as in an electride, count as an atom's unless the density has a maximum there.", "The values leave out spin–orbit coupling.", "The remaining notes are on the crystal's structure and ground state.", "r²SCAN can give a metal moments that are too large, or that the real one lacks, and can choose the wrong order."], "values": {"mean_charges_e": {"Mn": 1.0, "Ir": -0.75, "Cu": 0.34, "Ga": 0.84}, "mean_basin_volumes_Å3": {"Mn": 9.0, "Ir": 17.5, "Cu": 9.6, "Ga": 9.8}}, "structure": {"cell": {"a": 4.248, "c": 6.001}, "sites": [["Mn", "1a", 0, 0, 0], ["Ir", "4i", 0, 0.5, 0.2512], ["Cu", "1d", 0.5, 0.5, 0.5], ["Ga", "1b", 0, 0, 0.5], ["Ga", "1c", 0.5, 0.5, 0]], "relaxed_in": "r²SCAN", "starting_structure": "a calculated one from the Open Quantum Materials Database"}, "ground_state": {"method": "r²SCAN", "program": "our DFT code", "energy_above_hull_meV_per_atom": 23, "magnetic_order": "antiferromagnetic"}, "run_times": {"this_property": ["Our DFT code, r²SCAN single point with Bader charges (16 atoms, 384 k-points, spin-polarised): 49 s on 16 vCPUs (AMD EPYC)."]}}